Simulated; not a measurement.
{"formula": "KBe2B3O7", "space_group": "C2/c", "property": "Seebeck coefficient against doping and temperature", "of": {"carriers": "electrons"}, "method": {"name": "Boltzmann equation at a constant relaxation time, on r²SCAN's bands with spin–orbit coupling", "program": "The DFT code and BoltzTraP2 26.3.1", "known_error": "In our only tests with gaps over 1 eV in r²SCAN, on three oxides and TiCoSb, whose gaps reach 2.2 eV, it fell short of all 14 measured coefficients, typically by a third."}, "notes": ["BoltzTraP2 interpolated the bands from 200 k-points that symmetry leaves distinct, and misses further points near the edges by about 1 meV.", "Each mass is that of one parabolic band with as many electrons and the same conductivity or Seebeck coefficient.", "The values without an axis are for grains of all orientations side by side. In so low a symmetry the axes are the conductivity's principal ones, which are found anew at each doping and temperature.", "While one sign of carrier conducts, the coefficient depends on how the relaxation time changes with energy, and not on its length. The second set of values has scattering in proportion to the density of states, which in doped crystals missed measurements by more, nearly always falling short, and sometimes had the wrong sign.", "The highest power factor is sought among the dopings of 10¹⁷ to 10²¹ per cm³ that give the coefficient the carriers' own sign, and leave the Fermi level within 0.5 eV of the gap.", "Doping only moves the Fermi level in the static crystal's bands, which is crude at 10²¹ per cm³. Phonon drag and polarons are left out, and whether the crystal can be so doped or so heated isn't calculated.", "The remaining notes are on the crystal's structure and ground state.", "The gap in r²SCAN is typically 20 to 30% too narrow, by our tests."], "caution": "Some of these results are doubtful; see the notes after them.", "values": {"net_doping_per_cm3": [1e+18, 1e+19, 1e+20, 1e+21], "seebeck_coefficient_microvolt_per_K": {"300 K": [-424, -232, -78, null], "600 K": [-514, -317, -139, null], "900 K": [-567, -370, -183, null]}, "seebeck_coefficient_with_scattering_by_density_of_states_microvolt_per_K": {"300 K": [-375, -188, -52, null], "600 K": [-466, -271, -101, null], "900 K": [-517, -321, -139, null]}, "seebeck_coefficient_by_axis_microvolt_per_K": {"best conducting": {"300 K": [-424, -232, -78, null], "600 K": [-514, -318, -139, null], "900 K": [-568, -370, -184, null]}, "second": {"300 K": [-424, -231, -78, null], "600 K": [-513, -317, -138, null], "900 K": [-567, -369, -183, null]}, "third": {"300 K": [-424, -231, -78, null], "600 K": [-513, -317, -138, null], "900 K": [-566, -369, -182, null]}}, "conductivity_over_relaxation_time_1e18_per_ohm_m_s": {"300 K": [0.049, 0.49, 4.8, null], "600 K": [0.048, 0.48, 4.7, null], "900 K": [0.047, 0.47, 4.6, null]}, "conductivity_over_relaxation_time_by_axis_1e18_per_ohm_m_s": {"best conducting": {"300 K": [0.065, 0.65, 6.4, null], "600 K": [0.064, 0.64, 6.3, null], "900 K": [0.063, 0.62, 6.1, null]}, "second": {"300 K": [0.042, 0.42, 4.1, null], "600 K": [0.041, 0.41, 4.0, null], "900 K": [0.04, 0.4, 3.9, null]}, "third": {"300 K": [0.04, 0.4, 3.9, null], "600 K": [0.039, 0.39, 3.8, null], "900 K": [0.038, 0.38, 3.7, null]}}, "fermi_level_above_the_conduction_band_bottom_eV": {"300 K": [-0.06, 0.0, 0.13, null], "600 K": [-0.18, -0.06, 0.11, null], "900 K": [-0.32, -0.13, 0.08, null]}, "conductivity_mass_in_electron_masses": {"300 K": [0.58, 0.58, 0.59, null], "600 K": [0.59, 0.59, 0.6, null], "900 K": [0.6, 0.6, 0.61, null]}, "seebeck_mass_in_electron_masses": {"300 K": [0.58, 0.58, 0.58, null], "600 K": [0.58, 0.58, 0.59, null], "900 K": [0.59, 0.59, 0.59, null]}, "highest_power_factor_over_relaxation_time_1e10_W_per_m_K2_s": {"300 K": 3.3, "600 K": 9.0, "900 K": 16}, "doping_at_that_power_factor_per_cm3": {"300 K": 4e+19, "600 K": 1e+20, "900 K": 2e+20}, "seebeck_coefficient_at_that_power_factor_microvolt_per_K": {"300 K": -130, "600 K": -136, "900 K": -135}, "gap_of_these_bands_eV": 6.17}, "structure": {"cell": {"a": 10.395, "b": 8.984, "c": 6.531, "beta": 114.71}, "sites": [["K", "4e", 0, 0.1777, 0.25], ["Be", "8f", 0.1545, 0.2097, 0.843], ["B", "4e", 0, 0.5502, 0.25], ["B", "8f", 0.2485, 0.0193, 0.1836], ["O", "4e", 0, 0.7024, 0.25], ["O", "8f", 0.1142, 0.4661, 0.2643], ["O", "8f", 0.1502, 0.0705, 0.6969], ["O", "8f", 0.2211, 0.1658, 0.1174]], "relaxed_in": "r²SCAN", "starting_structure": "a measured one from the Crystallography Open Database"}, "ground_state": {"method": "r²SCAN", "program": "dft", "energy_above_hull_meV_per_atom": 8, "magnetic_order": "none"}, "notes_on_the_results": {"notes": ["The bands have a gap of 6.17 eV, against a gap of 6.17 eV without spin–orbit coupling.", "Within 0.3 eV of their bottom, the conduction bands have minima at Γ (one valley).", "A null Seebeck coefficient at one doping is where the Fermi level would lie over 0.5 eV beyond the gap, which wasn't calculated."]}, "run_times": {"this_property": ["r²SCAN+SOC single point with band energies, 3 runs (26 atoms, 36 k-points): from 30 s (bands at 44 k-points) to 87 s (bands at 164 k-points) on 16 vCPUs (Intel Xeon), summing to 2.5 min.", "BoltzTraP2, band interpolation and Boltzmann transport (26 atoms, 14 bands, 200 irreducible k-points): 6 s on 4 vCPUs (AMD EPYC).", "BoltzTraP2, band interpolation and search for valleys (26 atoms, 14 bands, 200 irreducible k-points): 3 s on 4 vCPUs (AMD EPYC).", "Together these used 40 vCPU-minutes."]}}